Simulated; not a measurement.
{"reaction": "SrF2 → SrF + F", "what": "Loss of F from strontium difluoride as a radical, in the gas", "about": "Each species is calculated as one uncharged molecule in vacuum, in its lowest form found, whatever its form in a real solid, liquid or vapour. Molecules are chosen to fill series, and some have never been made.", "series": ["Loss of F from MF2 as a radical, in the gas", "Loss of X from SrX2 as a radical, in the gas"], "method": {"program": "The DFT code, in Gaussian basis sets, with all electrons and scalar relativity (X2C).", "structures": "Shapes, conformers and spins were searched with the learned potential OrbMol-v2. The lowest few of each spin were then relaxed in PBE0-D3(BJ), which also gave the harmonic vibrations. That used x2c-TZVPPall on C and H, and the energies' basis on other atoms.", "energies": "Single points on those structures, each with a search for lower electronic states, in x2c-TZVPPall (quadruple zeta from K on) with added diffuse functions, and with no counterpoise correction. Open shells are unrestricted, and so is a singlet where that lowers it. Each species has the spin that is lowest in ωB97M-V, which is the main method. ωB97M(2) is a double hybrid.", "CCSD(T)": "On restricted Hartree–Fock orbitals, in x2c-TZVPPall, plus MP2's change on going to x2c-QZVPPall with added diffuse functions. Hf to Hg instead have cc-pwCVTZ-PP and cc-pwCVQZ-PP, with core potentials. The valence is correlated, with any shells just under it, and the rest is frozen. It isn't extrapolated to a complete basis.", "thermal_terms": "An ideal gas at 1 bar, of rigid rotors with PBE0-D3(BJ)'s unscaled harmonic vibrations. The entropy of modes under about 100 cm⁻¹ is damped by Grimme's formula. Only one conformer counts, so entropies and free energies of floppy molecules are rough. All the methods share these terms, and the spin–orbit shift.", "charges_and_bond_orders": "Intrinsic charges and spin populations come from the DFT code's own form of intrinsic atomic orbitals, and bond orders are Wiberg–Mayer indices in similar orbitals.", "spin_orbit_coupling": "Its shift is that of self-consistent two-component PBE0, in a triple-zeta basis with spin–orbit core potentials on heavy atoms. A light degenerate radical has its first-order lowering instead, and a free F, Cl or Br atom has its hydride's shift plus that lowering (an atom's from the DFT code's built-in PBE atom)."}, "check_against_measurements": "This reaction counts as unchecked, as the check had too few cases like it. On 36 measured main-group bond enthalpies (nearly all to H, halogens or alkyls, and none of them to Ga or In), ωB97M-V is off by a mean of 10 kJ/mol (3.1%), and passes the marks that were set beforehand.", "check_of_the_search": "Of 139 random reactions that were searched again, with 2.5 times the effort and other random starts, 0 of 263 species and 2 of 32 saddles came out over 4 kJ/mol lower. The largest fall in a barrier was 41 kJ/mol (13%). The reaction enthalpies moved by a mean of 0.1 kJ/mol (0.04%). That leaves out 1 whose repeat hadn't ended.", "products_less_reactants": {"enthalpy_at_298_K_kJ_per_mol": {"ωB97M-V": 575.8, "PBE0-D3(BJ)": 555.2, "r²SCAN-D4": 571.2, "ωB97M(2)": 558.4, "CCSD(T)": 566.3}, "agreement": "The 5 values agree on its sign. They span 21 kJ/mol, or 4% of ωB97M-V's.", "its_parts_kJ_per_mol": {"ωB97M-V electronic energy": 578.1, "spin–orbit shift": -1.7, "PBE0-D3(BJ) zero-point energy": -3.2, "heating to 298 K": 2.6}, "PBE0-D3(BJ)_entropy_at_298_K_J_per_mol_K": 113, "ωB97M-V_Gibbs_energy_at_1_bar_kJ_per_mol": {"298 K": 542, "500 K": 519, "700 K": 495}, "D3(BJ)_dispersion's_part_of_PBE0's_value_kJ_per_mol": 0.5}, "the_broken_bond_in_PBE0-D3(BJ)": {"ligand": "F", "distances_Å": {"Sr–F": 2.111}, "bond_order": 0.25, "relaxed_force_constant_N_per_m": 201, "ligand's_intrinsic_charge_e": -0.96, "ligand's_Bader_charge_e": -0.84, "electronic_energy_to_part_the_unrelaxed_fragments_kJ_per_mol": 557, "their_relaxation_afterwards_kJ_per_mol": {"the rest": -1, "the ligand": 0}}, "ceilings_on_the_rate": {"method": "A rough ceiling, as no path was searched: the equilibrium constant, times the rate at which the two products would rejoin if every collision of hard spheres 5 Å across did so, and at most kT/h. A barrier to rejoining, a change of spin or the need to line up makes the real rate lower, perhaps by powers of ten. It's the forward rate alone, in the high-pressure limit, so a small molecule at a reactor's pressure can be far slower, and a surface far faster. The rates aren't checked against measurements, and an error of 10 kJ/mol changes one 8-fold at 300 °C. The methods share their entropies, whose error can be tenfold too, and isn't in the spread.", "200 °C": {"log10_of_the_rate_per_s": {"ωB97M-V": -47.6, "PBE0-D3(BJ)": -45.3, "r²SCAN-D4": -47.1, "ωB97M(2)": -45.7, "CCSD(T)": -46.6}, "spread_across_methods_in_powers_of_ten": 2.3, "in_ωB97M-V": {"set_by": "the products' parting", "ΔH_kJ_per_mol": 576, "log10_of_the_prefactor_of_exp(−ΔH/RT)_per_s": 16.0}}, "300 °C": {"log10_of_the_rate_per_s": {"ωB97M-V": -36.5, "PBE0-D3(BJ)": -34.7, "r²SCAN-D4": -36.1, "ωB97M(2)": -35.0, "CCSD(T)": -35.7}, "spread_across_methods_in_powers_of_ten": 1.9, "in_ωB97M-V": {"set_by": "the products' parting", "ΔH_kJ_per_mol": 577, "log10_of_the_prefactor_of_exp(−ΔH/RT)_per_s": 16.0}}, "400 °C": {"log10_of_the_rate_per_s": {"ωB97M-V": -28.7, "PBE0-D3(BJ)": -27.1, "r²SCAN-D4": -28.4, "ωB97M(2)": -27.4, "CCSD(T)": -28.0}, "spread_across_methods_in_powers_of_ten": 1.6, "in_ωB97M-V": {"set_by": "the products' parting", "ΔH_kJ_per_mol": 577, "log10_of_the_prefactor_of_exp(−ΔH/RT)_per_s": 16.0}}}, "species": [{"species": "SrF2", "name": "strontium difluoride", "formula": "F2Sr", "spin": "singlet", "starts_relaxed": {"by the learned potential": 8, "by DFT, until clearly higher": 3}, "in_PBE0-D3(BJ)": {"bonds_to_the_centre": [{"ligand": "F", "count": 2, "distances_Å": {"Sr–F": 2.111}, "bond_order": 0.25, "relaxed_force_constant_N_per_m": 201, "ligand's_intrinsic_charge_e": -0.96}], "angles_degrees": {"F–Sr–F": [130]}, "centre's_charge_e": {"intrinsic": 1.93, "Bader": 1.69}, "dipole_moment_D": 5.97, "highest_filled_level_eV": -8.5, "orbital_gap_eV": 6.86, "zero_point_energy_kJ_per_mol": 6.3, "entropy_at_298_K_J_per_mol_K": 286, "strongest_harmonic_infrared_bands_[cm⁻¹,km/mol]": [[479, 280]], "atoms_Å": "Sr 0.000 0.000 0.000; F -1.977 -0.328 0.662; F 1.227 -1.159 -1.267"}}, {"species": "SrF", "name": "strontium monofluoride", "formula": "FSr", "spin": "doublet", "⟨S²⟩_in_ωB97M-V": 0.75, "starts_relaxed": {"by the learned potential": 8, "by DFT, until clearly higher": 1}, "in_PBE0-D3(BJ)": {"bonds_to_the_centre": [{"ligand": "F", "count": 1, "distances_Å": {"Sr–F": 2.064}, "bond_order": 0.27, "relaxed_force_constant_N_per_m": 236, "ligand's_intrinsic_charge_e": -0.98}], "centre's_charge_e": {"intrinsic": 0.98, "Bader": 0.84}, "centre's_intrinsic_spin_population": 0.98, "dipole_moment_D": 3.12, "highest_filled_level_eV": -3.9, "orbital_gap_eV": 2.09, "zero_point_energy_kJ_per_mol": 3.0, "entropy_at_298_K_J_per_mol_K": 240, "strongest_harmonic_infrared_bands_[cm⁻¹,km/mol]": [[506, 87]], "atoms_Å": "Sr 0.000 0.000 0.000; F -1.760 0.394 1.003"}}, {"species": "F", "name": "fluorine atom", "formula": "F", "smiles": "[F]", "spin": "doublet", "⟨S²⟩_in_ωB97M-V": 0.752}], "run_times": ["search over shapes, conformers and spins, with the learned potential OrbMol-v2, 2 runs (2 to 3 atoms): 12 to 18 s each on 4 vCPUs (AMD EPYC).", "PBE0-D3(BJ) relaxations and vibrations, in the DFT code, 3 runs (1 to 3 atoms): 4 to 76 s each on 4 vCPUs (AMD EPYC).", "single points in four functionals, with PBE0's charges and bond orders, in the DFT code, 3 runs (1 to 3 atoms): 3 to 59 s each on 4 vCPUs (AMD EPYC).", "PBE0 single points without and with spin–orbit coupling, in the DFT code, 3 runs (2 to 3 atoms): 3 to 20 s each on 4 vCPUs (AMD EPYC).", "CCSD(T) in a triple-zeta basis, and MP2 in a quadruple-zeta one, in the DFT code, 3 runs (1 to 3 atoms): 4 to 20 s each on 4 vCPUs (AMD EPYC).", "PBE0-D3(BJ) single points of the two unrelaxed fragments, in the DFT code (2 atoms): 13 s on 4 vCPUs (AMD EPYC)."]}